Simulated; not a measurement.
{"formula": "Ba3Al4", "space_group": "Immm", "property": "electric field gradients and quadrupole couplings", "method": {"name": "r²SCAN", "program": "our DFT code", "known_error": "In our tests on 74 crystals, none a known magnet or with a U, 83 quadrupole couplings lay typically 10% from the measured ones, but small ones can be far off, and in four salts with nearly degenerate d orbitals Fe's Mössbauer splittings were mostly 1.6 to 3 times too large."}, "notes": ["The gradients are for atoms at rest. Vzz is the tensor's principal value of largest size. A coupling is the size of eQVzz/h, for the isotope's tabulated quadrupole moment Q (Stone, IAEA, INDC(NDS)-0833, 2021). A site's number counts its element's sites in the structure's order.", "The gradients are those of the magnetic state, whose order, uneven filling of the orbitals or slight distortion can give a site a gradient or an asymmetry that the structure's symmetry forbids. Where it makes a site's atoms differ, the largest is given. An NQR line leaves out the hyperfine field of that order, which would split it."], "caution": "Some of these results are doubtful; see the notes after them.", "structure": {"cell": {"a": 4.612, "b": 5.226, "c": 20.702}, "sites": [["Ba", "2a", 0, 0, 0], ["Ba", "4j", 0.5, 0, 0.1828], ["Al", "4i", 0, 0, 0.4352], ["Al", "4j", 0.5, 0, 0.3719]], "relaxed_in": "r²SCAN", "starting_structure": "a guess, made by putting other elements into a known structure and scaling its cell"}, "values": {"sites": {"Ba1": {"Vzz_1e21_V_per_m2": -3.77, "asymmetry": 0.33, "isotope": "137Ba", "quadrupole_coupling_size_MHz": 21.5, "highest_NQR_line_MHz": 11.0}, "Ba2": {"Vzz_1e21_V_per_m2": 3.44, "asymmetry": 0.91, "isotope": "137Ba", "quadrupole_coupling_size_MHz": 19.6, "highest_NQR_line_MHz": 11.1}, "Al1": {"Vzz_1e21_V_per_m2": -1.56, "asymmetry": 0.61, "Vzz_axis": "along a", "isotope": "27Al", "quadrupole_coupling_size_MHz": 5.54, "highest_NQR_line_MHz": 1.56}, "Al2": {"Vzz_1e21_V_per_m2": -1.69, "asymmetry": 0.77, "Vzz_axis": "along a", "isotope": "27Al", "quadrupole_coupling_size_MHz": 5.98, "highest_NQR_line_MHz": 1.64}}}, "ground_state": {"method": "r²SCAN", "program": "our DFT code", "energy_above_hull_meV_per_atom": 78, "magnetic_order": "ferromagnetic", "kind_of_order_is_decided_in_this_method": false}, "repeats": [{"of": "a calculation of field gradients", "report": ["Electric field gradients at Al, by VASP in r²SCAN, for the crystal at rest. Vzz is the tensor's principal value of largest size, in 10²¹ V/m², and η its asymmetry. C_Q is the size of eQVzz/h, for ²⁷Al, which has spin 5/2 and Q = +146.6 mb. Every atom is held where it was in our DFT code's calculation of the field gradients.", "Al1: Vzz = −1.54 along a and η = 0.61, so ²⁷Al has C_Q = 5.45 MHz and its highest NQR line at 1.54 MHz.", "Al2: Vzz = −1.69 along a and η = 0.73, so ²⁷Al has C_Q = 5.98 MHz and its highest NQR line at 1.66 MHz.", "Of these sites Al2 counts, since its gradient is the largest.", "Vzz at other sites: Ba1 −3.57, Ba2 +3.34 (with η = 0.90, so of unsure sign).", "In our tests in r²SCAN, gradients of over 10²¹ V/m² differed between the two codes by 2.5% in the median, and by 14% or more at one site in ten.", "The number of sites follows from the structure, which the repeat holds, so it isn't checked."]}], "notes_on_the_results": {"notes": ["By Löwdin's projections, Al1's p orbital along the axis of Vzz holds 0.78 electrons, and the two across it 0.75 each on average; Al2's p orbital along the axis of Vzz holds 0.78 electrons, and the two across it 0.79 each on average. These counts move charge from anions to cations, so they compare only between sites with like neighbours, and to about 0.03 electron. In our tests an imbalance of under 0.2 electron followed the gradient poorly.", "At Ba1 and Ba2, a coarser mesh of k-points may change the gradient by up to a quarter, or by 0.04 × 10²¹ V/m² where it is small.", "Where the asymmetry is near 1, Vzz's sign and axis say little.", "The remaining notes are on the crystal's structure and ground state.", "The magnetic order is undecided, since no order with opposed spins was tried. DFT often gives a metal weak moments that the real one lacks, so this one's may not be real."]}, "run_times": {"this_property": ["Our DFT code, r²SCAN single point with electric field gradients, 2 runs (7 atoms, spin-polarised): 30 s (784 k-points) and 33 s (1,600 k-points) on 16 vCPUs (AMD EPYC).", "Our DFT code, r²SCAN single point (7 atoms, 392 k-points, spin-polarised): 14 s on 16 vCPUs (AMD EPYC).", "Together these used 21 vCPU-minutes."]}}